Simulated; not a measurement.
{"title": "Co-reactant's ligand exchange, on amorphous SiO₂ with 4.1 OH per nm²: first SiMe₂Cl₂ binds at O–H and loses Cl as HCl; and in this step H₂O replaces the grafted group's Cl with OH, releasing HCl", "sort": "co-reactant's ligand exchange", "process": "Steps of this sort occur in a co-reactant's half-cycle of atomic layer deposition. These molecules and this surface are one of many combinations that were calculated for comparison, and need not be a working process.", "equation": "O–SiMe₂Cl* + H₂O → O–SiMe₂(OH)* + HCl", "notation": "A star marks what is bound to the surface. The atoms before a grafted atom count the surface's hydrogens that its ligands have taken, and it may be bonded to more. Me is methyl.", "surface": "amorphous SiO₂ with 4.1 OH per nm², carrying the product of O–H* + SiMe₂Cl₂ → O–SiMe₂Cl* + HCl. Its Si atom is bonded to one O of the face's own", "molecules": ["SiMe₂Cl₂, dichlorodimethylsilane", "H₂O, water", "HCl, hydrogen chloride"], "series": [{"series": "on several surfaces: first SiMe₂Cl₂ binds at X–H and loses Cl as HCl; and in this step H₂O replaces the grafted group's Cl with OH, releasing HCl", "what_changes": "the surface", "here": "amorphous SiO₂ with 4.1 OH per nm²"}, {"series": "on amorphous SiO₂ with 4.1 OH per nm²: first SiMe₂L₂ binds at O–H and loses L as HL; and in this step H₂O replaces the grafted group's L with OH, releasing HL", "what_changes": "the ligand L", "here": "Cl"}, {"series": "on amorphous SiO₂ with 4.1 OH per nm²: first a precursor of Si binds at O–H and loses Cl as HCl; and in this step H₂O replaces the grafted group's Cl with OH, releasing HCl", "what_changes": "the rest of the precursor", "here": "SiMe₂Cl₂"}], "method": {"slab": "The slab was cut from a glass that the learned potential PET-MAD-S 1.6 quenched from the melt, and that r²SCAN+rVV10 relaxed to zero stress. Its lower part is held, and the cut bonds there are capped with H or OH. That potential chose which silanols to condense, and annealed the top, and r²SCAN+rVV10 then chose among several forms. This is one patch of 1.5 nm² of one glass, whose sites differ from each other and from other patches'. It has strained small rings, and hollows about 5 Å deep. For this record DFT relaxed all but the 34 held atoms of the slab's 110 (Si₃₀C₂H₁₇O₆₀Cl), in a periodic cell of 12.05 by 12.04 Å at 91° (1.45 nm²) that is 25 Å high. Any DFT that went into making the slab beforehand, as for its lattice constants, was done in our DFT code, another plane-wave PAW code.", "dft": "Plane-wave PAW DFT in VASP 6.6.1, with a cutoff of 500 eV, the Γ point alone, Gaussian smearing of 0.01 eV and a dipole correction. Each gas is one molecule in a box, at the same cutoff. The PAW datasets are VASP's C_GW_new, Cl_h, H_GW, O_GW_new and Si, whose projectors are applied in real space on slabs. Structures were converged on r²SCAN+rVV10's own forces, to 0.03 eV/Å unless a doubt says otherwise, by our optimiser, in which a learned potential only chooses the next point. Each energy is then a single point from a fresh start, with its total moment held at a whole number. Where a closed shell on a slab had orbitals that polarise easily, or a narrow gap, a start with opposed moments was tried too, and a triplet if that won, if the gap was narrow or, in r²SCAN+rVV10, if one atom had filled and empty levels close together. A molecule with a small gap was tried at other total moments. Other methods began from r²SCAN+rVV10's moments, and on a slab kept an open shell's total. The lowest state is given, and that search can miss a lower one. The values in HSE06-D3(BJ), rev-vdW-DF2 and RPBE are such single points on r²SCAN+rVV10's structures, and not those methods' own minima or saddles. RPBE has no dispersion term, so can put a state that dispersion binds, as it does a large adsorbed molecule, far too high. Short launches in RPBE start each run, seed its spins, and print the charges of r²SCAN+rVV10's orbitals, which they then hold still. Their energies and forces, of which VASP can warn, aren't used.", "search": "Paths were searched with the potential PET-MAD (PET-MAD-S 1.6, learned from r²SCAN without spin), with D3(BJ) added. From 2 choices of reacting atoms it relaxed 205 poses with the bonds half made, tried to climb from 34 of them to saddles, and drove the bonds from 20 other starts, and found 31 paths, repeats included. The choices were of these sorts: at the grafted Si, with the molecule's hydrogen going straight to the Cl; at the grafted Si, with the molecule's proton passed on by an OH bonded to one Si. A second learned potential made 179 further searches for saddles and relaxed 200 poses of the adsorbed gas. 5 of the lowest paths were then tried in DFT. The record gives one that runs downhill from the gas if there is one, and otherwise the lowest, preferring those without side reactions. Each saddle has a negative curvature in DFT, and was followed down on both sides. A lower path, or another reaction altogether, may exist. Any barrier between the gas and the path's start wasn't searched for in DFT.", "clusters": "A value “on a cluster” is the slab's in HSE06-D3(BJ), plus the named method's less HSE06-D3(BJ)'s on C2H13ClO3Si2, which is cut from each structure around the reacting atoms, with H on its 4 cut bonds. A gas is its own cluster. Those runs are PySCF's, all-electron and scalar-relativistic (X2C), with density fitting and no counterpoise correction. The functionals are in x2c-TZVPPall with added diffuse functions, and the VV10 and rVV10 terms are evaluated on densities that were converged without them. CCSD(T) is on restricted Hartree–Fock orbitals in x2c-TZVPPall, with a frozen core, and without the empty natural orbitals that MP2 and HSE06 hardly fill. MP2 adds those orbitals and the step to x2c-QZVPPall with diffuse functions, without extrapolating. Whatever the cluster leaves out, such as most of a molecule's binding by dispersion, stays the hybrid's. As a test of the cut, the change from r²SCAN+rVV10 to HSE06-D3(BJ) in the barrier differs by 0.02 eV between cluster and slab, or 2% of that value. In six other cases, ωB97M-V's values on a cluster lay a mean 0.07 eV (6%) from its values on the whole slab in our DFT code, mostly binding more, and 0.19 eV (25%) for one adsorption.", "zero_point_terms": "They are harmonic, from the vibrations of 17 atoms at and around the reacting bonds, with all the others held. Each is for r²SCAN+rVV10's own states, and needn't suit a method whose value is between others. DFT's are from central differences of 0.03 Å, which soften the turning of an X–H, so that a free H₂'s or HF's reads up to about 200i cm⁻¹. "}, "known_errors": ["This sort of step missed our check against measurements. Against 4 measured apparent activation energies, of silanes with silica's OH and of water with Al–CH₃, with zero-point terms added, r²SCAN+rVV10 was off by 0.27 eV on average (31% of their mean size), and too low in 2. On the same structures the error was 0.26 eV (30%) in HSE06-D3(BJ), 0.28 eV (33%) in rev-vdW-DF2, 0.48 eV (56%) in RPBE. Of 5 differences over 0.3 eV between those cases, r²SCAN+rVV10 had the right sign in 3, and was off by 0.45 eV (55%) on average. One reference was measured in supercritical CO₂, and one is our slope through two measured rates. No barrier of a metal precursor, or on a nitride, was checked. As a rough test of energies, one molecule's ligand exchanges in r²SCAN+rVV10 released this share of a whole cycle's measured heat, which includes the film's condensation: 72% for Al₂O₃. These checks, and any counts of repeated searches, are from calculations in our DFT code, another code. On our DFT code's structures for 81 cases, VASP's barriers and energies differed from that code's by a mean 0.016 eV in r²SCAN+rVV10 (1.4% of their mean size), by 0.009 eV or less in HSE06-D3(BJ) and RPBE (under 1%), and by 0.031 eV in rev-vdW-DF2 (3%). In the 38 quickest of 64 cases that were repeated whole, r²SCAN+rVV10's values differed by a median 0.013 eV (1%). But three of those searches ended with another path or site, and had values up to fourfold, or 1.5 eV, apart.", "In 97 random steps of this kind, searched with one potential, a second search with twice the tries found a path more than 0.1 eV lower, or one with no barrier, in 16, where barriers averaged 0.9 eV. Three slower ones hadn't ended, and neither search can find a mechanism that wasn't among its routes.", "In our DFT code, a finer k-mesh moved barriers and reaction energies by under 0.01 eV on average (under 1%), and by 0.17 eV at most.", "Energies are electronic ones, extrapolated to no smearing, with no zero-point, thermal or entropy terms and no spin–orbit coupling. They hold for this slab and coverage, and the slab's size wasn't varied for this case."], "reacting_bonds": {"site_and_mechanism": "at the grafted Si, with the molecule's proton passed on by an OH bonded to one Si", "bonds_to_form": ["Si101–O111", "H112–O99", "H100–Cl110"], "bonds_to_break": ["O111–H112", "O99–H100", "Si101–Cl110"]}, "outcome": "One saddle was found on the path.", "values": [{"quantity": "barrier", "definition": "The energy of the saddle less that of the adsorbed complex. The path itself starts 0.08 eV above the latter, and no barrier between those two was calculated.", "eV": {"r²SCAN+rVV10": 0.91, "CCSD(T) on a cluster": 1.02, "HSE06-D3(BJ)": 1.0, "rev-vdW-DF2": 0.92, "RPBE": 1.21, "ωB97M-V on a cluster": 0.96}, "agreement": "The slab's 3 methods with dispersion span 0.09 eV, or 10% of r²SCAN+rVV10's value.", "zero_point_term_to_add_eV": {"r²SCAN+rVV10": 0.07}}, {"quantity": "saddle's energy from the gas", "definition": "The energy of the saddle less that of the reactants apart. It's negative where the saddle lies below the gas's level.", "eV": {"r²SCAN+rVV10": 0.39, "CCSD(T) on a cluster": 0.56, "HSE06-D3(BJ)": 0.51, "rev-vdW-DF2": 0.44, "RPBE": 0.96, "ωB97M-V on a cluster": 0.48}, "agreement": "The slab's 3 methods with dispersion agree on the sign, and span 0.12 eV, or 31% of r²SCAN+rVV10's value. RPBE, without dispersion, has the same sign as r²SCAN+rVV10.", "zero_point_term_to_add_eV": {"r²SCAN+rVV10": 0.15}}, {"quantity": "reverse barrier", "definition": "The energy of the saddle less that of the path's end.", "eV": {"r²SCAN+rVV10": 0.87, "CCSD(T) on a cluster": 0.98, "HSE06-D3(BJ)": 0.92, "rev-vdW-DF2": 0.86, "RPBE": 1.13, "ωB97M-V on a cluster": 0.89}, "agreement": "The slab's 3 methods with dispersion span 0.06 eV, or 7% of r²SCAN+rVV10's value.", "zero_point_term_to_add_eV": {"r²SCAN+rVV10": 0.11}}, {"quantity": "adsorption energy", "definition": "The energy of the adsorbed complex less that of the reactants apart. It's negative where the gas binds, before it reacts. Only places near the reacting sites were searched.", "eV": {"r²SCAN+rVV10": -0.52, "CCSD(T) on a cluster": -0.46, "HSE06-D3(BJ)": -0.49, "rev-vdW-DF2": -0.48, "RPBE": -0.25, "ωB97M-V on a cluster": -0.48}, "agreement": "The slab's 3 methods with dispersion agree on the sign, and span 0.04 eV, or 8% of r²SCAN+rVV10's value. RPBE, without dispersion, has the same sign as r²SCAN+rVV10.", "zero_point_term_to_add_eV": {"r²SCAN+rVV10": 0.07}}, {"quantity": "reaction energy", "definition": "The energy of the products apart less that of the reactants apart. It's negative where the step releases energy. The surface after was relaxed from this path's end, and may not be in its lowest form.", "eV": {"r²SCAN+rVV10": -0.13, "CCSD(T) on a cluster": -0.13, "HSE06-D3(BJ)": -0.04, "rev-vdW-DF2": -0.08, "RPBE": -0.07, "ωB97M-V on a cluster": -0.1}, "agreement": "The slab's 3 methods with dispersion agree on the sign, and span 0.09 eV, or 69% of r²SCAN+rVV10's value. RPBE, without dispersion, has the same sign as r²SCAN+rVV10.", "zero_point_term_to_add_eV": {"r²SCAN+rVV10": -0.01}}, {"quantity": "reaction energy to the lowest product found", "definition": "The same equation's energy, to the lowest product of a separate search over sites and conformers, which a learned potential proposed and DFT relaxed. No path to that product was calculated. This case's series take this value. Its route or site, before it relaxed: at the grafted Si, with the molecule's hydrogen going straight to the Cl. In it Si101 is bonded to O92, O111, C106 and C102; O111 is bonded to H113 and Si101.", "eV": {"r²SCAN+rVV10": -0.19, "HSE06-D3(BJ)": -0.11, "rev-vdW-DF2": -0.17, "RPBE": -0.12}, "agreement": "The slab's 3 methods with dispersion agree on the sign, and span 0.08 eV, or 42% of r²SCAN+rVV10's value. RPBE, without dispersion, has the same sign as r²SCAN+rVV10."}, {"quantity": "reaction energy before anything leaves", "definition": "The energy of the path's end less that of the reactants apart.", "eV": {"r²SCAN+rVV10": -0.48, "CCSD(T) on a cluster": -0.42, "HSE06-D3(BJ)": -0.4, "rev-vdW-DF2": -0.42, "RPBE": -0.17, "ωB97M-V on a cluster": -0.4}, "agreement": "The slab's 3 methods with dispersion agree on the sign, and span 0.08 eV, or 17% of r²SCAN+rVV10's value. RPBE, without dispersion, has the same sign as r²SCAN+rVV10.", "zero_point_term_to_add_eV": {"r²SCAN+rVV10": 0.03}}, {"quantity": "desorption energy of what leaves", "definition": "The energy of the products apart less that of the path's end. It includes the surface's relaxation afterwards, and no barrier to it was searched for.", "eV": {"r²SCAN+rVV10": 0.35, "CCSD(T) on a cluster": 0.29, "HSE06-D3(BJ)": 0.36, "rev-vdW-DF2": 0.34, "RPBE": 0.1, "ωB97M-V on a cluster": 0.3}, "agreement": "The slab's 3 methods with dispersion agree on the sign, and span 0.02 eV, or 6% of r²SCAN+rVV10's value. RPBE, without dispersion, has the same sign as r²SCAN+rVV10.", "zero_point_term_to_add_eV": {"r²SCAN+rVV10": -0.05}}], "rate_constants": {"about": "log₁₀ of rates in s⁻¹ over one saddle at one site, by harmonic transition-state theory. Each takes its method's energies, and r²SCAN+rVV10's quantum vibrations of the atoms that the zero-point terms cover, with those under 50 cm⁻¹ raised to that. The spread is that of the methods with dispersion. It isn't the whole error, since tunnelling, other paths, anharmonic motion and the other atoms' entropy are left out. None is given where a barrier is too low for the theory, or from a molecule that the method binds by under 3kT. They haven't been checked against measurements, and aren't rates of growth or etching.", "tables": [{"of": "From the gas over the saddle. It's for a free site and an ideal gas at 1 Torr, and holds while adsorbed molecules mostly desorb again. None is given where they would mostly fill the site.", "rates": [{"celsius": 100, "log10_per_second": {"r²SCAN+rVV10": -5.9, "CCSD(T) on a cluster": -8.1, "HSE06-D3(BJ)": -7.5, "rev-vdW-DF2": -6.5, "RPBE": -13.5, "ωB97M-V on a cluster": -7.1}, "spread_in_decades": 2.2}, {"celsius": 200, "log10_per_second": {"r²SCAN+rVV10": -4.5, "CCSD(T) on a cluster": -6.3, "HSE06-D3(BJ)": -5.7, "rev-vdW-DF2": -5.0, "RPBE": -10.5, "ωB97M-V on a cluster": -5.4}, "spread_in_decades": 1.8}, {"celsius": 300, "log10_per_second": {"r²SCAN+rVV10": -3.6, "CCSD(T) on a cluster": -5.1, "HSE06-D3(BJ)": -4.6, "rev-vdW-DF2": -4.0, "RPBE": -8.6, "ωB97M-V on a cluster": -4.4}, "spread_in_decades": 1.5}, {"celsius": 400, "log10_per_second": {"r²SCAN+rVV10": -2.9, "CCSD(T) on a cluster": -4.2, "HSE06-D3(BJ)": -3.8, "rev-vdW-DF2": -3.3, "RPBE": -7.2, "ωB97M-V on a cluster": -3.6}, "spread_in_decades": 1.3}]}, {"of": "From the adsorbed complex over the saddle. The molecule can desorb instead, so this doesn't rank gases by how readily they react.", "rates": [{"celsius": 100, "log10_per_second": {"r²SCAN+rVV10": -2.8, "CCSD(T) on a cluster": -4.3, "HSE06-D3(BJ)": -4.1, "rev-vdW-DF2": -3.0, "RPBE": -7.0, "ωB97M-V on a cluster": -3.6}, "spread_in_decades": 1.5}, {"celsius": 200, "log10_per_second": {"r²SCAN+rVV10": -0.2, "CCSD(T) on a cluster": -1.4, "HSE06-D3(BJ)": -1.2, "rev-vdW-DF2": -0.3, "RPBE": -3.5, "ωB97M-V on a cluster": -0.8}, "spread_in_decades": 1.2}, {"celsius": 300, "log10_per_second": {"r²SCAN+rVV10": 1.5, "CCSD(T) on a cluster": 0.5, "HSE06-D3(BJ)": 0.6, "rev-vdW-DF2": 1.4, "RPBE": -1.2, "ωB97M-V on a cluster": 1.0}, "spread_in_decades": 1.0}, {"celsius": 400, "log10_per_second": {"r²SCAN+rVV10": 2.6, "CCSD(T) on a cluster": 1.8, "HSE06-D3(BJ)": 1.9, "rev-vdW-DF2": 2.6, "RPBE": 0.3, "ωB97M-V on a cluster": 2.2}, "spread_in_decades": 0.8}]}, {"of": "Backwards from the path's end over the saddle. The molecule can desorb instead, so this doesn't rank gases by how readily they react.", "rates": [{"celsius": 100, "log10_per_second": {"r²SCAN+rVV10": -1.7, "CCSD(T) on a cluster": -3.1, "HSE06-D3(BJ)": -2.3, "rev-vdW-DF2": -1.5, "RPBE": null, "ωB97M-V on a cluster": -1.8}, "spread_in_decades": 1.6}, {"celsius": 200, "log10_per_second": {"r²SCAN+rVV10": 1.1, "CCSD(T) on a cluster": 0.0, "HSE06-D3(BJ)": 0.6, "rev-vdW-DF2": 1.3, "RPBE": null, "ωB97M-V on a cluster": 1.0}, "spread_in_decades": 1.3}, {"celsius": 300, "log10_per_second": {"r²SCAN+rVV10": 2.9, "CCSD(T) on a cluster": 2.0, "HSE06-D3(BJ)": 2.5, "rev-vdW-DF2": 3.0, "RPBE": null, "ωB97M-V on a cluster": 2.8}, "spread_in_decades": 1.0}, {"celsius": 400, "log10_per_second": {"r²SCAN+rVV10": 4.1, "CCSD(T) on a cluster": 3.4, "HSE06-D3(BJ)": 3.8, "rev-vdW-DF2": 4.3, "RPBE": null, "ωB97M-V on a cluster": 4.1}, "spread_in_decades": 0.9}]}]}, "notes": ["HSE06-D3(BJ)'s exact exchange is on VASP's coarser grid (PRECFOCK = Fast). "], "states": {"about": "All of these are r²SCAN+rVV10's, unless a key names another method. An atom's number is its place in the cell, and a bonded neighbour is any atom within about 1.3 times the sum of the covalent radii, which at a saddle can be a mere contact. Energies count from the surface before the step, with any arriving gas far away. An imaginary wavenumber is from DFT's curvature along a direction that the optimiser's model gave, so its size is roughly a lower limit. Stiff vibrations are the harmonic ones above 1300 cm⁻¹, of the atoms around the reacting bonds alone. A slab's gap and edges are those of the whole thin slab at its k-points, surface states and underside included, so they aren't the material's own. Where a molecule has no bound empty level, its LUMO is a state of its box. The dipole is the whole cell's, and is positive where its positive end is on top. Bader's charges are from VASP's smooth valence density, in basins that critic2 found, and in tests lay up to 0.23 e from those of our DFT code (about 6% of Si's, and 10% of H's). ", "in_order": [{"state": "the surface before the step", "is": "a minimum", "lengths_Å": {"H100–Cl110": 2.23, "O99–H100": 0.97, "Si101–Cl110": 2.1}, "bonded_neighbours_Å": {"O99": "H100 0.97, Si79 1.63", "H100": "O99 0.97", "Si101": "O92 1.63, C102 1.84, C106 1.84, Cl110 2.10", "Cl110": "Si101 2.10"}, "bader_charges_e": {"O99": -1.48, "H100": 0.67, "Si101": 2.92, "Cl110": -0.76}, "gap_eV": {"r²SCAN+rVV10": 6.16, "HSE06-D3(BJ)": 7.04}, "band_edges_from_the_vacuum_eV": {"r²SCAN+rVV10": {"highest_filled": -7.84, "lowest_empty": -1.67}, "HSE06-D3(BJ)": {"highest_filled": -8.52, "lowest_empty": -1.48}}, "dipole_e_Å": -0.31}, {"state": "the arriving gas", "is": "a molecule of H₂O", "lengths_Å": {"O111–H112": 0.96}, "stiff_vibrations_per_cm": [1629, 3778, 3882], "bonded_neighbours_Å": {"O111": "H112 0.96, H113 0.96", "H112": "O111 0.96"}, "bader_charges_e": {"O111": -1.25, "H112": 0.62}, "homo_lumo_gap_eV": {"r²SCAN+rVV10": 7.19, "HSE06-D3(BJ)": 7.95}}, {"state": "the adsorbed complex", "is": "a minimum off the path, the lowest that was found with the gas whole, which may lie at another site", "energy_eV": -0.52, "lengths_Å": {"O111–H112": 0.96, "O111–H100": 1.69, "H113–Cl110": 2.33}, "bonded_neighbours_Å": {"H100": "O99 0.99", "Cl110": "Si101 2.09", "O111": "H112 0.96, H113 0.97", "H112": "O111 0.96", "H113": "O111 0.97"}, "bader_charges_e": {"H100": 0.69, "Cl110": -0.77, "O111": -1.32, "H112": 0.65, "H113": 0.68, "sum over the atoms from the gas": 0.01}, "gap_eV": {"r²SCAN+rVV10": 6.13, "HSE06-D3(BJ)": 6.98}, "dipole_e_Å": -0.24}, {"state": "the path's start", "is": "a minimum", "energy_eV": -0.44, "lengths_Å": {"Si101–O111": 4.53, "H112–O99": 1.84, "H100–Cl110": 2.26, "O111–H112": 0.98, "O99–H100": 0.97, "Si101–Cl110": 2.09}}, {"state": "the saddle", "is": "a saddle", "energy_eV": 0.39, "lengths_Å": {"Si101–O111": 2.02, "H112–O99": 1.77, "H100–Cl110": 2.09, "O111–H112": 0.98, "O99–H100": 0.98, "Si101–Cl110": 2.26}, "angles_deg": {"H112–O111–Si101": 118, "Cl110–Si101–O111": 79, "O111–H112–O99": 166, "H100–O99–H112": 83, "O99–H100–Cl110": 148, "Si101–Cl110–H100": 105}, "bonded_neighbours_Å": {"O99": "H100 0.98, Si79 1.62", "H100": "O99 0.98", "Si101": "O92 1.69, O111 2.02, C106 1.85, C102 1.88, Cl110 2.26", "Cl110": "Si101 2.26", "O111": "H113 0.98, H112 0.98, Si101 2.02", "H112": "O111 0.98"}, "bader_charges_e": {"O99": -1.51, "H100": 0.69, "Si101": 2.92, "Cl110": -0.75, "O111": -1.42, "H112": 0.71}, "gap_eV": {"r²SCAN+rVV10": 5.04, "HSE06-D3(BJ)": 5.87}, "dipole_e_Å": -0.51}, {"state": "the path's end", "is": "a minimum", "energy_eV": -0.48, "lengths_Å": {"Si101–O111": 1.66, "H112–O99": 0.99, "H100–Cl110": 1.31, "O111–H112": 1.61, "O99–H100": 1.76, "Si101–Cl110": 4.57}, "bonded_neighbours_Å": {"O99": "H112 0.99, Si79 1.61", "H100": "Cl110 1.31", "Si101": "O92 1.65, O111 1.66, C106 1.84, C102 1.84", "Cl110": "H100 1.31", "O111": "H113 0.98, Si101 1.66", "H112": "O99 0.99"}, "bader_charges_e": {"O99": -1.52, "H100": 0.4, "Si101": 3.02, "Cl110": -0.43, "O111": -1.5, "H112": 0.72}, "gap_eV": {"r²SCAN+rVV10": 5.67, "HSE06-D3(BJ)": 6.58}, "dipole_e_Å": -0.62}, {"state": "the surface after the step", "is": "a minimum", "lengths_Å": {"Si101–O111": 1.66, "H112–O99": 0.98, "O111–H112": 1.68}, "bonded_neighbours_Å": {"O99": "H112 0.98, Si79 1.60", "Si101": "O92 1.65, O111 1.66, C102 1.84, C106 1.85", "O111": "H113 0.98, Si101 1.66", "H112": "O99 0.98"}, "bader_charges_e": {"O99": -1.52, "Si101": 3.02, "O111": -1.5, "H112": 0.71}, "gap_eV": {"r²SCAN+rVV10": 5.78, "HSE06-D3(BJ)": 6.68}, "band_edges_from_the_vacuum_eV": {"r²SCAN+rVV10": {"highest_filled": -7.43, "lowest_empty": -1.65}, "HSE06-D3(BJ)": {"highest_filled": -8.13, "lowest_empty": -1.45}}, "dipole_e_Å": -0.29}, {"state": "the leaving gas", "is": "a molecule of HCl", "lengths_Å": {"H100–Cl110": 1.28}, "stiff_vibrations_per_cm": [2973], "bonded_neighbours_Å": {"H100": "Cl110 1.28", "Cl110": "H100 1.28"}, "bader_charges_e": {"H100": 0.29, "Cl110": -0.29}, "homo_lumo_gap_eV": {"r²SCAN+rVV10": 7.79, "HSE06-D3(BJ)": 8.31}}]}, "structures": {"about": "Positions in Å of the reacting groups and the atoms that hold them, with the vacuum along +z. The slab is periodic in its plane, so two bonded atoms may be printed a cell apart. The minima and saddles are r²SCAN+rVV10's.", "the path's start": "Si79 11.23 6.52 14.87; O92 11.09 0.95 15.85; O99 11.34 5.22 15.84; H100 12.05 4.57 15.69; Si101 12.44 1.36 16.68; C102 13.57 -0.09 16.81; C106 11.99 2.12 18.29; Cl110 13.44 2.80 15.52; O111 9.41 4.55 17.74; H112 10.20 4.67 17.18; H113 9.11 3.65 17.59", "the saddle": "Si79 11.23 6.56 14.90; O92 10.92 0.85 15.89; O99 11.34 5.32 15.94; H100 12.21 4.99 16.25; Si101 12.08 1.60 16.87; C102 13.56 0.88 15.95; C106 11.91 0.87 18.56; Cl110 13.27 3.49 17.23; O111 10.59 2.94 17.06; H112 10.74 3.86 16.74; H113 9.71 2.66 16.72", "the path's end": "Si79 11.26 6.55 14.92; O92 11.20 0.70 15.77; O99 11.64 5.42 15.99; H100 12.65 5.70 17.40; Si101 11.67 1.92 16.78; C102 13.29 2.58 16.20; C106 11.67 1.27 18.50; Cl110 13.40 5.80 18.47; O111 10.56 3.14 16.59; H112 11.12 4.59 16.15; H113 9.60 2.94 16.60"}, "run_times": ["search for the lowest product with the learned potential PET-MAD and D3(BJ), 2 runs (112 to 113 atoms): 483 to 713 s each on 16 vCPUs (AMD EPYC, Intel Xeon).", "first guesses at the step's saddles with the learned potential PET-MAD and D3(BJ), 2 runs (112 to 113 atoms): 319 to 709 s each on 16 vCPUs (AMD EPYC, Intel Xeon).", "relaxations with a learned potential, and not DFT, 3 runs (110 to 113 atoms): 21 to 52 s each on one shared H100.", "checks of the proposed structures with the learned potential PET-MAD and D3(BJ), 3 runs (112 to 113 atoms): 56 to 979 s each on 8 vCPUs (AMD EPYC, Intel Xeon).", "search for the step's paths with the learned potential PET-MAD and D3(BJ) (113 atoms): 7,180 s on 16 vCPUs (AMD EPYC).", "searches for saddles and their ends with a learned potential, and not DFT, 3 runs (113 atoms): 52 to 336 s each on one shared H100.", "single points of a molecule or a capped cluster in HSE06-D3(BJ), ωB97M-V, r²SCAN+rVV10, in a triple-zeta basis, in PySCF, 7 runs (2 to 21 atoms): 10 to 148 s each on 8 vCPUs (AMD EPYC).", "CCSD(T) of a molecule or a capped cluster in a triple-zeta basis, with MP2 in a quadruple-zeta one, in PySCF, 5 runs (18 to 21 atoms): 209 to 732 s each on 16 vCPUs (AMD EPYC, Intel Xeon).", "CCSD(T) of a molecule or a capped cluster in a triple-zeta basis, with MP2 in a quadruple-zeta one, in PySCF, 2 runs (2 to 3 atoms): 7 to 9 s each on 8 vCPUs (AMD EPYC)."]}